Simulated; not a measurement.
{"formula": "BaMg2Zn6", "space_group": "Immm", "property": "optical response and colour of a metal", "method": {"name": "r²SCAN", "program": "dft", "known_error": "In our tests on 21 metals, its reflectance near 633 nm missed the measured one by 4 percentage points in the median, but by 19 to 28 in copper, TiN and AuAl₂, and in an earlier test by 38 in VN."}, "notes": ["The spectrum is that of independent particles, without local fields or spin–orbit coupling. The free electrons' damping isn't calculated, but taken as 0.1 eV. The transitions between bands are smeared by 0.1 eV, and their lifetimes, which would smooth peaks and dips, are left out.", "A reflectance is a flat surface's at normal incidence, and the colour is that of its mirror reflection in daylight. They and ε are means over polarisations. The film is free-standing and has that mean ε, and the sunlight is AM1.5G. The sphere is far smaller than the wavelength, and a value for a range is a mean over photon energy. The dip is the lowest clear local minimum from 390 to 750 nm, and its place is only rough.", "The lowest plasmon is taken as the first energy at which ε₁ rises through zero with an ε₂ under 2, or under 5 if that zero is sharp. The strongest peak of energy loss can lie far higher. Over 8 eV ε₁ often grazes zero, so the plasmon can be many eV wide, and another zero could have counted. Its energy hasn't been tested against measurement."], "values": {"unscreened_plasma_energy_of_free_electrons_eV": 5.03, "least_unscreened_plasma_energy_over_polarisations_eV": 4.28, "polarisation_of_plasmon_and_onset": "along a", "lowest_plasmon_eV": 10.59, "interband_onset_eV": null, "reflectance_percent": {"450 nm": 69, "550 nm": 65, "633 nm": 64, "650 nm": 64}, "permittivity_at_633_nm": {"ε1": -10, "ε2": 19}, "dip_in_reflectance": {"wavelength_nm": 650, "reflectance_percent": 64}, "interband_ε2": {"0.5 eV": 54, "0.75 eV": 56, "1 eV": 47, "1.25 eV": 36, "1.5 eV": 22, "2 eV": 18, "3 eV": 9.4, "5 eV": 3.4}, "plasmonic_quality_−ε1/ε2_at_633_nm": 0.53, "colour_CIELAB": {"L*": 85, "a*": 0, "b*": -3, "C*": 3}, "sunlight_absorbed_by_an_opaque_piece_percent": 30, "daylight_through_a_10_nm_film_percent": 23, "width_of_hyperbolic_range_eV": 0.0, "absorption_of_a_small_sphere_in_water_um2_per_um3": {"400 to 700 nm": 14, "700 to 1350 nm": 4.4}, "mean_interband_ε2_from_800_to_2500_nm": 43}, "structure": {"cell": {"a": 4.485, "b": 7.537, "c": 11.372}, "sites": [["Ba", "2a", 0, 0, 0], ["Mg", "4j", 0.5, 0, 0.3573], ["Zn", "4h", 0, 0.1638, 0.5], ["Zn", "8l", 0, 0.1926, 0.2835]], "relaxed_in": "r²SCAN", "starting_structure": "a calculated one from the Alexandria database"}, "ground_state": {"method": "r²SCAN", "program": "dft", "energy_above_hull_meV_per_atom": 84, "magnetic_order": "none"}, "notes_on_the_results": {"notes": ["The free electrons' plasma energy is 5.03 eV (5.7 along a, 4.3 along b and 5.0 along c). The plasmon is given for light polarised along a, where the crystal conducts best. With the transitions between bands, the lowest plasmon lies at 10.59 eV, where that polarisation's ε₁ rises through zero and ε₂, with the free electrons' part, is 0.54.", "For light polarised along a, the ε₂ of the transitions between bands is already over 1 at 0.3 eV, the lowest energy that is looked at, so no onset is given. A clear window, in which it stays under 1 just above the plasmon, is looked for only where the plasmon lies under 5 eV.", "At 633 nm, by axis, ε is −3.3 + 19i along a, −5.4 + 18i along b and −21 + 19i along c. Depending on the polarisation, it reflects 57% along a, 58% along b and 77% along c, a contrast of 21 points by the unrounded values.", "The absorption of a small sphere of it in water has no strong, clear peak between 0.5 and 5 eV, but rises to 156 μm² per μm³ by 5 eV. The sphere's plasmon needs ε₁ near −3.5 and a small ε₂."]}, "run_times": {"this_property": ["r²SCAN single point with independent-particle optics (9 atoms, 320 k-points, 80-point k-mesh for the optics, 112 bands, k·p interpolation between the k-points): 85 s on 4 vCPUs (AMD EPYC)."]}}